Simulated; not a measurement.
{"formula": "Sc4Mo2C3S3", "space_group": "C2/c", "property": "band gap", "method": {"name": "HSE06, without phonons or spin–orbit coupling", "program": "dft", "known_error": "In our tests HSE06 closed several narrow gaps, of up to 0.3 eV, and an optical one of 0.75 eV. A zero can also be false where the real crystal has a lower symmetry."}, "notes": ["The calculation keeps the crystal's symmetry, so it could miss a gap that needs orbitals or charges to order, or atoms to pair."], "caution": "The crystal's structure or ground state is in some doubt; see the notes after the results.", "structure": {"cell": {"a": 9.98, "b": 5.799, "c": 12.124, "beta": 105.55}, "sites": [["Sc", "8f", 0.119, 0.0737, 0.1062], ["Sc", "8f", 0.2102, 0.088, 0.3936], ["Mo", "8f", 0.0638, 0.4093, 0.9158], ["C", "4c", 0.25, 0.25, 0], ["C", "8f", 0.0796, 0.2608, 0.4999], ["S", "4e", 0, 0.8922, 0.25], ["S", "8f", 0.1585, 0.4255, 0.2511]], "relaxed_in": "r²SCAN", "starting_structure": "a calculated one from the Open Quantum Materials Database"}, "values": {"band_gap_eV": 0.0}, "ground_state": {"method": "r²SCAN", "program": "dft", "energy_above_hull_meV_per_atom": 70, "band_gap_eV": 0.0, "magnetic_order": "none"}, "notes_on_the_results": {"notes": ["The valence and conduction bands overlap, by at least 0.13 eV.", "The remaining notes are on the crystal's structure and ground state.", "The ground state's bands, in r²SCAN, touch or overlap only slightly, and that functional can close a real gap."]}, "run_times": {"this_property": ["HSE06 single point with band energies (24 atoms, 50 k-points, bands at 8 k-points): 47 s on 16 vCPUs (AMD EPYC).", "HSE06 single point (24 atoms, 50 k-points): 36 s on 16 vCPUs (AMD EPYC).", "Together these used 22 vCPU-minutes."]}}